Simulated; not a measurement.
{"formula": "La2Pd3AuZn4", "space_group": "P-4m2", "property": "orbital make-up of the electronic states", "method": {"name": "r²SCAN, with Löwdin's projections of the states", "program": "our DFT code", "known_error": "In our tests on 61 crystals, our DFT code and VASP agreed within 0.05 eV on a centre and 1 point on a share nine times in ten, but another choice of orbitals often changes a share by 10 to 60% of itself, and typically moves a centre by 0.1 eV, or by 0.3 for an early metal's d and 0.7 for a metal's p."}, "notes": ["Our DFT code projects the states on free atoms' orbitals, made orthogonal by Löwdin's method, and our own script averages over energy, so counts and shares are approximate.", "A shell's centre is the mean energy of the middle 80% of its filled states, over all its element's atoms, and its marks are the means around their 10% and 90% points. Its count includes its share of the bonds, so a formally empty shell has one too.", "In our tests against measurement (in arXiv:1505.05245 and arXiv:2007.11150), r²SCAN put the d states of Zn and Cd 1.6 to 3.2 eV too high.", "Energies are from the Fermi level, and states are counted down to −12 eV, or −17 for La 5d and Zn 3d. A shell may have gaps between its marks, so its centre is a mean and needn't be a level. Weight in a distant band can pull a mark far out, and the centre too.", "Densities of states are of both spins, and are converged to about 5%, except beside narrow peaks and in dips. Those at the Fermi level are averaged over about 0.1 eV, so beside a steep edge they take in its tail.", "The d shell of La is wide enough to take in part of the neighbours' states, so its weight in the filled states and at the Fermi level can be too high.", "The f shell of La is empty in the free atom, so its count is mixed in from other states, and its weight in the filled states and at the Fermi level depends much on the projection.", "These states are calculated without spin–orbit coupling, which would split Au 5d."], "caution": "Some of these results are doubtful; see the notes after them.", "values": {"filled_shells": {"La 5d": {"electrons_per_atom": 2.3, "centre_eV": -2.43, "lower_mark_eV": -6.0, "upper_mark_eV": -0.2}, "La 4f": {"electrons_per_atom": 0.2, "centre_eV": -1.95, "lower_mark_eV": -5.2, "upper_mark_eV": -0.2}, "Pd 4d": {"electrons_per_atom": 9.5, "centre_eV": -3.18, "lower_mark_eV": -4.8, "upper_mark_eV": -2.3}, "Au 5d": {"electrons_per_atom": 9.7, "centre_eV": -5.03, "lower_mark_eV": -6.7, "upper_mark_eV": -3.5}, "Zn 3d": {"electrons_per_atom": 10.0, "centre_eV": -7.4, "lower_mark_eV": -7.6, "upper_mark_eV": -6.9}}, "states_at_the_fermi_level_per_eV_per_atom": 0.55, "mean_states_per_eV_per_atom_in_ranges_from_the_fermi_level": {"−1.5 to 0 eV": 0.38, "−0.3 to 0 eV": 0.52, "0 to 0.3 eV": 0.59, "0 to 1.5 eV": 0.65}, "shares_at_the_fermi_level_percent": {"La 5d": 41, "Pd 4d": 9, "La 4f": 4, "Au 5d": 2, "Zn 3d": 1, "the rest": 43}, "states_at_the_fermi_level_per_eV_per_atom_of_its_element": {"La 5d": 1.11, "La 4f": 0.12, "Pd 4d": 0.17, "Au 5d": 0.089, "Zn 3d": 0.008}}, "structure": {"cell": {"a": 4.362, "c": 10.347}, "sites": [["La", "2g", 0, 0.5, 0.247], ["Pd", "1a", 0, 0, 0], ["Pd", "2g", 0, 0.5, 0.6272], ["Au", "1b", 0.5, 0.5, 0], ["Zn", "1c", 0.5, 0.5, 0.5], ["Zn", "1d", 0, 0, 0.5], ["Zn", "2g", 0, 0.5, 0.8692]], "relaxed_in": "r²SCAN", "starting_structure": "a calculated one from the Alexandria database"}, "ground_state": {"method": "r²SCAN", "program": "our DFT code", "energy_above_hull_meV_per_atom": 44, "magnetic_order": "none"}, "notes_on_the_results": {"notes": ["Within 1.5 eV of the Fermi level the density of states, per eV and atom and averaged over about 0.1 eV, is highest (0.85) at +0.55 eV. Within 1.5 eV of the Fermi level it is lowest (0.28) at −1.30 eV.", "The rest of the states lies in shells that aren't named, such as most elements' outer s, or in no orbital, as between the atoms. At the Fermi level it is so large that the named shells are a poor description. Most metals' empty p shells aren't projected on, so their neighbours' counts and shares take in part of that weight."]}, "run_times": {"this_property": ["Our DFT code, r²SCAN single point with density of states (10 atoms, 256 k-points, 1,575-point k-mesh for the density of states): 30 s on 16 vCPUs (AMD EPYC)."]}}